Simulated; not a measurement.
{"material": "amorphous B₂Hf₂O₇ on InAs", "family": "amorphous insulators on silicon, germanium and other cubic channels", "design": {"channel": "InAs", "host": "B", "guest": "Hf", "share": 0.5, "nitrogen": 0}, "what": "one cell of amorphous B₂Hf₂O₇", "formula": "Hf20B20O70", "method": "Quenched from the melt with the learned potential PET-MAD, which also gave the vibrations, and relaxed with its cell in r²SCAN (our DFT code). The gap with vibrations is from one snapshot, so its difference from the gap at rest is noisy. A gap is at Γ. It passes over one filled level for every 20 anions, and up to as many empty ones that are spread over fewer than ten atoms. The optical permittivity is from r²SCAN in VASP.", "check_against_measurements": {"summary": "This method failed its check, against internal photoemission from one group on 12 channels and photoemission from seven groups on silicon. Between channels, a change in the insulator's conduction edge over the channel's valence edge was 0.68 eV off (root mean square), where 0.5 was allowed and predicting no change gives 0.70. A change of insulator was 0.69 eV off for electrons, against 0.64, and 0.87 for holes, against 0.92. Without silica, both were about twice as far off as predicting no change. Against internal photoemission, the conduction edges of insulators other than silica lay 0.5 eV too low on silicon, on average, and 0.5 eV too high on germanium. Barriers for holes were 0.7 eV too high on average, and Al₂O₃'s and HfO₂'s on silicon 0.9 to 2.3 eV too high. Nine of the alloy channels weren't compared, SiGe among them. The channel's gap, which the barrier for electrons subtracts, is unchecked, as are the density, the permittivity and the bonds.", "properties": {}}, "caveats": ["By our own rule, a cell is partly crystallised if its cations' strongest Bragg peak is over half a perfect crystal's. Glassy ones have 0.15 to 0.4 of it, and some lie between.", "The hybrid's gaps of these glasses can miss those of real films by about 2 eV either way. Silica's is 9.9 eV against a measured 8.9 (Afanas'ev and Stesmans, 2000)."], "quench_ps": 14.1, "partly_crystallised": false, "density_g_cm3": 5.694, "optical_permittivity_zz": 3.015, "gap_ev": {"r2scan": 5.216, "hse06": 6.394, "dielectric_dependent_pbe0": 7.987, "dielectric_dependent_pbe0_with_vibrations": 7.64}, "cations": {"B": {"anions_around": 3.0, "median_bond_angstrom": 1.369}, "Hf": {"anions_around": 6.2, "median_bond_angstrom": 2.109}}, "largest_force_left_ev_angstrom": 0.035, "structure_from_learned_potential": {"lattice_angstrom": [[11.283, 0.0, 0.0], [0.0, 11.283, 0.0], [0.0, 0.0, 11.283]], "sites_fractional": [["O", 0.5922, 0.6014, 0.819], ["O", 0.7227, 0.6955, 0.0742], ["O", 0.7639, 0.4942, 0.1835], ["O", 0.5925, 0.0402, 0.9924], ["O", 0.3727, 0.0078, 0.5981], ["B", 0.6567, 0.0112, 0.8962], ["O", 0.9506, 0.7297, 0.0239], ["O", 0.1783, 0.912, 0.0617], ["O", 0.1476, 0.9415, 0.8008], ["Hf", 0.3487, 0.8251, 0.9952], ["O", 0.8118, 0.1146, 0.241], ["B", 0.7786, 0.9747, 0.4805], ["O", 0.4893, 0.7708, 0.098], ["O", 0.8227, 0.8198, 0.6721], ["B", 0.8434, 0.325, 0.4106], ["O", 0.2803, 0.7592, 0.6522], ["B", 0.8635, 0.1176, 0.3486], ["Hf", 0.6848, 0.7605, 0.758], ["B", 0.9246, 0.743, 0.9048], ["Hf", 0.2551, 0.6291, 0.5454], ["B", 0.7093, 0.7817, 0.3864], ["O", 0.9621, 0.2245, 0.7622], ["O", 0.7486, 0.309, 0.6602], ["B", 0.2067, 0.8181, 0.3378], ["O", 0.13, 0.3929, 0.2819], ["O", 0.6819, 0.226, 0.1238], ["O", 0.1457, 0.2022, 0.6485], ["O", 0.5786, 0.4796, 0.5939], ["O", 0.1228, 0.0144, 0.4974], ["O", 0.8692, 0.012, 0.4071], ["O", 0.8831, 0.4274, 0.4586], ["B", 0.483, 0.6321, 0.8706], ["O", 0.2709, 0.6935, 0.1087], ["O", 0.4233, 0.5745, 0.4779], ["O", 0.304, 0.8951, 0.3229], ["O", 0.3669, 0.4735, 0.2972], ["Hf", 0.2536, 0.2741, 0.9577], ["Hf", 0.6827, 0.4373, 0.7631], ["Hf", 0.1059, 0.7534, 0.1085], ["O", 0.5386, 0.0279, 0.2566], ["Hf", 0.2486, 0.3709, 0.6698], ["O", 0.5503, 0.4985, 0.124], ["O", 0.7393, 0.6615, 0.3878], ["O", 0.1125, 0.8504, 0.2657], ["O", 0.9658, 0.6686, 0.6266], ["Hf", 0.2652, 0.119, 0.5189], ["O", 0.9937, 0.8111, 0.8332], ["B", 0.0379, 0.1666, 0.6869], ["Hf", 0.6382, 0.6412, 0.2068], ["O", 0.1584, 0.3778, 0.8339], ["O", 0.9912, 0.4965, 0.007], ["O", 0.2894, 0.176, 0.1223], ["O", 0.2856, 0.4029, 0.0928], ["Hf", 0.4071, 0.8647, 0.6962], ["B", 0.465, 0.5157, 0.5813], ["O", 0.6377, 0.8094, 0.2931], ["Hf", 0.8003, 0.1477, 0.6929], ["Hf", 0.9863, 0.3838, 0.877], ["B", 0.0972, 0.4953, 0.2494], ["O", 0.2611, 0.1466, 0.3406], ["O", 0.0704, 0.599, 0.218], ["O", 0.3769, 0.5118, 0.6626], ["Hf", 0.7221, 0.5037, 0.4751], ["Hf", 0.47, 0.8709, 0.2459], ["O", 0.4445, 0.7486, 0.8535], ["Hf", 0.2998, 0.3065, 0.2557], ["O", 0.2237, 0.118, 0.8822], ["O", 0.6561, 0.897, 0.8557], ["O", 0.0721, 0.2597, 0.0078], ["Hf", 0.3808, 0.5512, 0.1158], ["B", 0.0086, 0.1901, 0.0838], ["O", 0.1811, 0.7597, 0.9138], ["O", 0.5763, 0.4977, 0.3536], ["B", 0.4541, 0.5503, 0.3521], ["O", 0.9545, 0.488, 0.7366], ["O", 0.5557, 0.7937, 0.643], ["O", 0.4447, 0.2444, 0.9756], ["B", 0.9277, 0.7856, 0.6279], ["B", 0.2398, 0.008, 0.8479], ["Hf", 0.497, 0.1221, 0.1129], ["B", 0.7941, 0.1818, 0.1427], ["B", 0.1127, 0.8349, 0.8493], ["B", 0.4649, 0.2915, 0.8656], ["O", 0.7801, 0.566, 0.6447], ["O", 0.1588, 0.4936, 0.5835], ["O", 0.7233, 0.3332, 0.3778], ["O", 0.3617, 0.3042, 0.8028], ["B", 0.905, 0.5729, 0.6714], ["O", 0.0036, 0.8628, 0.5723], ["O", 0.9038, 0.2204, 0.4024], ["Hf", 0.2093, 0.0266, 0.1959], ["O", 0.417, 0.5616, 0.9406], ["O", 0.4768, 0.2725, 0.2305], ["O", 0.8294, 0.6801, 0.8655], ["O", 0.3498, 0.9506, 0.8554], ["B", 0.0344, 0.9781, 0.5661], ["O", 0.7227, 0.094, 0.8345], ["O", 0.2102, 0.7196, 0.4033], ["O", 0.0564, 0.1119, 0.1612], ["O", 0.7907, 0.4332, 0.9045], ["Hf", 0.8295, 0.5621, 0.025], ["O", 0.5686, 0.3288, 0.8258], ["O", 0.8859, 0.2098, 0.0697], ["Hf", 0.6295, 0.3686, 0.2218], ["O", 0.4571, 0.6563, 0.2802], ["O", 0.3806, 0.9701, 0.1115], ["O", 0.3225, 0.2857, 0.5342], ["O", 0.7425, 0.86, 0.4673], ["O", 0.9781, 0.0657, 0.6415], ["O", 0.7357, 0.0476, 0.5649]]}, "structure_after_r2scan": {"lattice_angstrom": [[11.486, 0.113, -0.023], [0.113, 10.974, -0.019], [-0.023, -0.019, 11.351]], "sites_fractional": [["O", 0.5938, 0.5993, 0.825], ["O", 0.7229, 0.7021, 0.0854], ["O", 0.7658, 0.49, 0.1853], ["O", 0.5823, 0.0346, 0.9777], ["O", 0.3844, 0.0177, 0.6012], ["B", 0.6388, 0.0096, 0.8769], ["O", 0.945, 0.7408, 0.0252], ["O", 0.1738, 0.9138, 0.0595], ["O", 0.1382, 0.9479, 0.8065], ["Hf", 0.3379, 0.8172, 0.9883], ["O", 0.8213, 0.1072, 0.2279], ["B", 0.784, 0.9784, 0.4753], ["O", 0.4768, 0.7518, 0.0931], ["O", 0.8199, 0.8305, 0.674], ["B", 0.8455, 0.3203, 0.4085], ["O", 0.2942, 0.778, 0.6511], ["B", 0.8705, 0.1124, 0.3355], ["Hf", 0.6826, 0.7551, 0.7444], ["B", 0.9173, 0.7525, 0.9071], ["Hf", 0.2652, 0.6402, 0.5527], ["B", 0.7044, 0.7818, 0.3902], ["O", 0.9687, 0.2202, 0.7699], ["O", 0.7537, 0.3032, 0.669], ["B", 0.2099, 0.8165, 0.3366], ["O", 0.1379, 0.3974, 0.2892], ["O", 0.6919, 0.2252, 0.1143], ["O", 0.1479, 0.2053, 0.6514], ["O", 0.5786, 0.4724, 0.5985], ["O", 0.1335, 0.0056, 0.5046], ["O", 0.872, 0.0067, 0.3986], ["O", 0.8776, 0.4218, 0.4672], ["B", 0.4832, 0.6264, 0.8724], ["O", 0.2626, 0.6887, 0.107], ["O", 0.4275, 0.5739, 0.4808], ["O", 0.3069, 0.8914, 0.3196], ["O", 0.3728, 0.4729, 0.3006], ["Hf", 0.2553, 0.2827, 0.96], ["Hf", 0.6844, 0.4332, 0.7712], ["Hf", 0.1011, 0.7539, 0.1081], ["O", 0.5372, 0.0212, 0.2442], ["Hf", 0.2483, 0.3776, 0.6745], ["O", 0.5554, 0.4941, 0.1289], ["O", 0.736, 0.658, 0.3951], ["O", 0.117, 0.8527, 0.2655], ["O", 0.9548, 0.6677, 0.6291], ["Hf", 0.2679, 0.1207, 0.5203], ["O", 0.9871, 0.8159, 0.8336], ["B", 0.0431, 0.1678, 0.6891], ["Hf", 0.6435, 0.6348, 0.213], ["O", 0.1569, 0.3867, 0.8369], ["O", 0.9902, 0.5052, 0.0069], ["O", 0.2922, 0.1748, 0.1213], ["O", 0.2882, 0.408, 0.0979], ["Hf", 0.4276, 0.8727, 0.6999], ["B", 0.4679, 0.5153, 0.5851], ["O", 0.6324, 0.8082, 0.2979], ["Hf", 0.8104, 0.1393, 0.6984], ["Hf", 0.9884, 0.3849, 0.8804], ["B", 0.0978, 0.4999, 0.2562], ["O", 0.2636, 0.1457, 0.3413], ["O", 0.0609, 0.603, 0.2225], ["O", 0.3809, 0.5161, 0.6654], ["Hf", 0.716, 0.497, 0.4805], ["Hf", 0.4663, 0.8613, 0.24], ["O", 0.4367, 0.7413, 0.85], ["Hf", 0.3051, 0.3079, 0.2566], ["O", 0.2253, 0.1248, 0.8819], ["O", 0.6058, 0.9089, 0.8089], ["O", 0.0781, 0.2664, 0.0122], ["Hf", 0.3891, 0.5565, 0.1201], ["B", 0.0142, 0.1943, 0.0842], ["O", 0.1719, 0.7565, 0.9121], ["O", 0.5771, 0.4901, 0.358], ["B", 0.4581, 0.5479, 0.3571], ["O", 0.9437, 0.4834, 0.738], ["O", 0.5549, 0.7679, 0.6299], ["O", 0.4435, 0.2496, 0.9763], ["B", 0.9226, 0.7892, 0.6293], ["B", 0.234, 0.0101, 0.8478], ["Hf", 0.4886, 0.1142, 0.1039], ["B", 0.8026, 0.1799, 0.1323], ["B", 0.1043, 0.8376, 0.8504], ["B", 0.464, 0.2967, 0.8671], ["O", 0.7712, 0.5713, 0.6517], ["O", 0.1628, 0.512, 0.5984], ["O", 0.7267, 0.3257, 0.3771], ["O", 0.3619, 0.3132, 0.8056], ["B", 0.8958, 0.5725, 0.6743], ["O", 0.0007, 0.861, 0.5718], ["O", 0.9116, 0.2188, 0.3856], ["Hf", 0.2108, 0.0264, 0.1954], ["O", 0.4222, 0.5537, 0.9443], ["O", 0.4798, 0.2662, 0.2256], ["O", 0.8202, 0.6923, 0.871], ["O", 0.3403, 0.9471, 0.8532], ["B", 0.0403, 0.9757, 0.5665], ["O", 0.7282, 0.0781, 0.834], ["O", 0.2139, 0.7172, 0.404], ["O", 0.0604, 0.1178, 0.1656], ["O", 0.7916, 0.4343, 0.9108], ["Hf", 0.8292, 0.5668, 0.0294], ["O", 0.5684, 0.3252, 0.8272], ["O", 0.894, 0.2116, 0.0624], ["Hf", 0.6313, 0.3572, 0.2223], ["O", 0.4619, 0.6568, 0.2847], ["O", 0.3769, 0.9613, 0.1059], ["O", 0.3175, 0.2926, 0.5351], ["O", 0.7394, 0.8646, 0.4671], ["O", 0.984, 0.0689, 0.6365], ["O", 0.7476, 0.0579, 0.5589]]}, "run_times": ["r²SCAN and HSE06 on the channel's crystal in our DFT code (8 atoms): 52 s on 16 vCPUs (AMD EPYC).", "melt, quench and vibrations of the glass with PET-MAD, 6 runs (110 atoms): 899 to 1,088 s each on 4 vCPUs (Intel Xeon).", "r²SCAN relaxation of the glass in our DFT code, 6 runs (110 atoms): 247 to 1,365 s each on 16 vCPUs (AMD EPYC, Intel Xeon).", "levels of the glass in our DFT code, once with HSE06 and twice with dielectric-dependent PBE0, 6 runs (110 atoms): 320 to 625 s each on 16 vCPUs (AMD EPYC, Intel Xeon).", "melt and quench of the insulator on the channel with PET-MAD, 10 runs (265 atoms): 1,028 to 1,504 s each on 16 vCPUs (AMD EPYC).", "r²SCAN relaxation of the stack in our DFT code, 10 runs (265 atoms): 371 to 854 s each on 16 vCPUs (AMD EPYC, Intel Xeon)."]}